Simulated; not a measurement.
{"formula": "HgVCl2", "space_group": "P-3m1", "property": "relaxed structure and formation energy", "method": {"name": "r²SCAN+U+rVV10 (U = 1 eV on V)", "program": "our DFT code", "known_error": "On oxides and halides with a U in our tests, it missed measured formation enthalpies by 0.03 eV per atom and volumes by 2% on average. Its competing phases and elements may have used any of our builds. Put on one zero, their energies agreed within 0.13 meV per atom in nine of ten, but about one magnetic run in fifty ended in another state."}, "notes": ["A learned potential took the relaxation's first steps, and DFT finished it. No distortion of lower symmetry was looked for, except any that an order of spins or orbitals brings, so the crystal may be unstable against one.", "The values with spin–orbit coupling rest on a further run, with no atom moved and the spins started along c. All the others leave it out. In our tests on six compounds, our DFT code and VASP differed by 0.01 eV per atom on average in the coupling's effect on the formation energy.", "The hull is built from a list of measured and predicted phases of these elements, in the same method. Most of those were relaxed by a learned potential and then loosely by DFT, which in a few left the potential's cell as it was.", "The energies of the metals with a U, and of O₂, F₂ and Cl₂, each have a shift that is fitted to measured formation enthalpies.", "The formation energy is relative to solid Hg, V's fitted energy and Cl₂'s fitted energy.", "Our list of phases has no other structure of this formula, so none was compared.", "Its gap is called direct or indirect in the zone of the magnetic cell, which is 4 times as large as the crystal's primitive cell and folds its bands.", "In our tests on five chlorides and bromides, the gap in r²SCAN with a U was up to 1.5 eV too narrow.", "With spin–orbit coupling a gap in r²SCAN+U+rVV10 is usually too narrow, so it needn't be nearer the real one than the gap without.", "r²SCAN+U+rVV10 can choose the wrong magnetic order, or give one to a crystal that really has none."], "caution": "Some of these results are doubtful; see the notes after them.", "structure": {"cell": {"a": 3.535, "c": 9.086}, "sites": [["Hg", "1a", 0, 0, 0], ["V", "1b", 0, 0, 0.5], ["Cl", "2d", "1/3", "2/3", 0.3445]], "relaxed_in": "r²SCAN+U+rVV10 (U = 1 eV on V)", "before_relaxation": {"source": "a calculated one from the Alexandria database", "space_group": "P-3m1", "cell": {"a": 3.638, "c": 9.878}, "sites": [["Hg", "1a", 0, 0, 0], ["V", "1b", 0, 0, 0.5], ["Cl", "2d", "1/3", "2/3", 0.3647]]}}, "values": {"formation_energy_eV_per_atom": -1.156, "energy_above_hull_meV_per_atom": 61, "band_gap_eV": 1.97, "gap_is_direct": false, "least_direct_gap_eV": 2.28, "density_g_per_cm3": 5.44, "volume_Å3_per_atom": 24.59, "magnetic_order": "antiferromagnetic", "kind_of_order_is_decided_in_this_method": true, "net_moment_μB_per_formula_unit": 0.0, "formation_energy_with_spin_orbit_eV_per_atom": -1.136, "band_gap_with_spin_orbit_eV": 1.84, "dimensions_of_bonding": 2, "is_polar": false, "nearest_neighbours_Å": {"V–Cl": 2.48, "Hg–Hg": 3.54}, "neighbours": {"Hg": "6 Hg at 3.54 Å", "V": "6 Cl at 2.48 Å [VCl₆ octahedron]", "Cl": "3 V at 2.48 Å"}, "shortest_distances_of_other_pairs_Å": {"V–V": 3.54}, "lowest_mixture_of_other_formulas": [{"formula": "VCl2", "space_group": "P-3m1", "share_of_atoms": 0.75, "formation_energy_eV_per_atom": -1.623, "structure_is_from": "the Materials Project"}, {"formula": "Hg", "share_of_atoms": 0.25}], "energy_above_that_mixture_meV_per_atom": 61}, "notes_on_the_results": {"notes": ["Through its 6 Cl, V shares edges with 6 V. That count leaves out Hg.", "The strongest bonds, judged by their lengths, form layers, and the shortest contact between those is Hg–Cl at 3.74 Å.", "A non-collinear magnetic order, of which none was calculated, is likely to be lower.", "In its magnetic order, a distortion strains the crystal by up to 0.6% and shifts atoms by up to 0.04 Å, which is averaged out in the structure that is given.", "Occupations of the d shells' natural orbitals, out of 1 for each spin, with U = 1 eV on V: V, majority 0.99 × 2, 0.98, 0.17, 0.16 and minority 0.13 × 2, 0.04 × 3."]}, "run_times": {"relaxation_and_ground_state": ["The learned potential PET-OMat, first guess at the structure, which DFT may not use (4 atoms): 10 s on 4 vCPUs (Intel Xeon).", "Our DFT code, r²SCAN+U+rVV10 single point, 11 runs: from 6 s (4 atoms, 192 k-points, spin-polarised, light settings) to 19 s (8 atoms, 144 k-points, spin-polarised, light settings) on 4 vCPUs (Intel Xeon), summing to 2.1 min.", "Our DFT code, r²SCAN+U+rVV10 single point, 7 runs (spin-polarised, light settings): from 6 s to 14 s (both of those: 16 atoms, 48 k-points) on 16 vCPUs, summing to 59 s.", "Our DFT code, r²SCAN+U+rVV10 relaxation, 2 runs (4 atoms, 144 k-points, spin-polarised): 11 s (2 steps) and 15 s (7 steps) on 4 vCPUs (Intel Xeon).", "Our DFT code, r²SCAN+U+rVV10 relaxation, 5 runs (spin-polarised): from 12 s (8 atoms, 48 k-points, 6 steps) to 24 s (16 atoms, 144 k-points, 2 steps) on 16 vCPUs (Intel Xeon), summing to 90 s.", "Our DFT code, r²SCAN+U+rVV10 single point with band energies, 4 runs (16 atoms, spin-polarised): from 12 s (25 k-points, bands at 10 k-points) to 58 s (144 k-points, bands at 63 k-points) on 16 vCPUs (Intel Xeon), summing to 1.9 min.", "Our DFT code, r²SCAN+U+rVV10+SOC single point with band energies, 2 runs (16 atoms, 25 k-points): 38 s (with a search for the band edges over many further k-points) and 47 s (bands at 10 k-points) on 16 vCPUs (Intel Xeon).", "Together these used 1.7 vCPU-hours."]}}